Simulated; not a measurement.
{"formula": "HSeF", "space_group": "P1", "property": "relaxed structure and formation energy", "method": {"name": "r²SCAN+rVV10", "program": "dft", "known_error": "On layered crystals in our tests, it missed measured formation enthalpies by 0.08 eV per atom and volumes by 1.9% on average; but in 131 F-rich crystals, r²SCAN+rVV10, mostly without a U, made every volume smaller than the measured one, by 6% on average. Its competing phases and elements may have used any of our builds. Put on one zero, their energies agreed within 0.13 meV per atom in nine of ten, but about one magnetic run in fifty ended in another state."}, "notes": ["The hull is built from a list of measured and predicted phases of these elements, in the same method. Most of those were relaxed by a learned potential and then loosely by DFT, which in a few left the potential's cell as it was.", "The formation energy leaves out zero-point energy, which matters with so much hydrogen.", "A label such as H1 counts that element's sites, in the structure's order.", "Our list of phases has no other structure of this formula, so none was compared."], "caution": "Some of these results are doubtful; see the notes after them.", "structure": {"cell": {"a": 3.601, "b": 3.794, "c": 6.701, "alpha": 86.86, "beta": 85.28, "gamma": 88.9}, "sites": [["H", "1a", 0, 0, 0], ["H", "1a", 0.079, 0.4984, 0.0044], ["Se", "1a", 0.268, 0.1743, 0.4484], ["Se", "1a", 0.8141, 0.7503, 0.5562], ["F", "1a", 0.2353, 0.7072, 0.0129], ["F", "1a", 0.8434, 0.216, 0.9916]], "relaxed_in": "r²SCAN+rVV10", "before_relaxation": {"source": "a calculated one from the Alexandria database", "space_group": "P1", "cell": {"a": 3.649, "b": 3.801, "c": 7.896, "alpha": 87.36, "beta": 85.15, "gamma": 88.8}, "sites": [["H", "1a", 0, 0, 0], ["H", "1a", 0.0447, 0.4986, 0.0079], ["Se", "1a", 0.2538, 0.1881, 0.4569], ["Se", "1a", 0.8076, 0.758, 0.5519], ["F", "1a", 0.1924, 0.7171, 0.0339], ["F", "1a", 0.8521, 0.2294, 0.9741]]}}, "values": {"formation_energy_eV_per_atom": -1.031, "energy_above_hull_meV_per_atom": 88, "cohesive_energy_eV_per_atom": 3.01, "band_gap_eV": 0.0, "states_at_fermi_level_per_eV_per_atom": 0.003, "unenhanced_sommerfeld_coefficient_mJ_per_K2_per_mol_of_atoms": 0.006, "density_g_per_cm3": 3.61, "volume_Å3_per_atom": 15.18, "magnetic_order": "none", "dimensions_of_bonding": 2, "is_polar": true, "nearest_neighbours_Å": {"H–F": 0.99, "Se–Se": 2.36}, "neighbours": {"H1": "1 F at 0.99 Å, facing 1 F at 1.39 Å (F–H···F 177°)", "H2": "1 F at 0.99 Å, facing 1 F at 1.39 Å (F–H···F 177°)", "Se1": "3 Se (1 at 2.36, 1 at 2.64 and 1 at 2.79 Å)", "Se2": "3 Se (1 at 2.36, 1 at 2.64 and 1 at 2.79 Å)", "F1": "1 H at 0.99 Å", "F2": "1 H at 0.99 Å"}, "lowest_mixture_of_other_formulas": [{"formula": "HF", "space_group": "Cmc2_1", "share_of_atoms": 0.667, "formation_energy_eV_per_atom": -1.678, "structure_is_from": "our own calculations"}, {"formula": "Se", "share_of_atoms": 0.333}], "energy_above_that_mixture_meV_per_atom": 88}, "notes_on_the_results": {"notes": ["DFT reaches this structure both by itself and after a learned potential has taken the relaxation's first steps. No distortion of lower symmetry was looked for, except any that an order of spins or orbitals brings, so the crystal may be unstable against one.", "The states at the Fermi level are averaged over about 0.1 eV. The mesh of k-points doesn't resolve so few, so they and the Sommerfeld coefficient are only rough.", "The strongest bonds, judged by their lengths, form layers and separate HF groups, and the shortest contact between those is H–F at 1.39 Å. That joins two of one kind of part, and not parts of different kinds. Between atoms other than H it is F–F at 2.37 Å.", "The formation energy is relative to H₂ molecules, trigonal Se and F₂ molecules.", "No moments survive from a start with parallel spins.", "Any gap is under 0.05 eV, as the valence and conduction bands touch or nearly do.", "Its bands, in r²SCAN+rVV10, touch or overlap only slightly, and that functional can close a real gap."]}, "run_times": {"relaxation_and_ground_state": ["The learned potential PET-MAD, first guess at the structure, which DFT may not use (6 atoms): 18 s on 4 vCPUs (Intel Xeon).", "r²SCAN+rVV10 single point, 2 runs (6 atoms, spin-polarised): 13 s (108 k-points) and 23 s (96 k-points) on 4 vCPUs (Intel Xeon).", "r²SCAN+rVV10 relaxation, 5 runs (6 atoms): from 8 s (108 k-points, 9 steps) to 31 s (448 k-points, 11 steps) on 16 vCPUs (Intel Xeon), summing to 98 s.", "r²SCAN+rVV10 single point with band energies, 3 runs (6 atoms, 252 k-points): from 8 s (bands at 124 k-points) to 60 s (bands at 4,441 k-points) on 16 vCPUs (Intel Xeon), summing to 82 s.", "r²SCAN+rVV10 single point with band energies, 2 runs (6 atoms, 252 k-points): 19 s (bands at 28 k-points) and 21 s (bands at 30 k-points) on 4 vCPUs (Intel Xeon).", "Together these used 54 vCPU-minutes."]}}